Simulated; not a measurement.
{"formula": "La5Sn2C2", "space_group": "Pbam", "property": "Mössbauer parameters", "of": {"nucleus": "119Sn"}, "method": {"name": "r²SCAN", "program": "dft", "known_error": "In our tests its isomer shifts missed 27 measured ones by 0.12 mm/s on average, and its splittings were typically a quarter off, and too large for tin(II)."}, "notes": ["The parameters are for atoms at rest. Velocities are for the γ ray of 23.87 keV. The splitting has the sign of eQVzz, for the excited level's tabulated quadrupole moment Q of −132 mb (Stone, IAEA, INDC(NDS)-0833, 2021).", "The hyperfine field rests on the calculated magnetic order, leaves out its orbital and dipolar parts, and isn't given as a value. At Sb in Pd₂MnSb it was 15% too large (Phys. Rev. C 13, OSTI 7362589).", "The isomer shift is against CaSnO₃ or SnO₂, from the density at the nucleus by a straight line that is fitted to the measured shifts of 27 sites. How well it ranks similar crystals hasn't been tested.", "Spin–orbit coupling is left out, which can move the gradients at and beside Sn. In our tests it moved some heavy elements' by next to nothing, and Bi's in Bi₂Se₃ by over half.", "The gradients are those of the magnetic state, whose order, uneven filling of the orbitals or slight distortion can give a site a gradient or an asymmetry that the structure's symmetry forbids.", "The remaining notes are on the crystal's structure and ground state.", "r²SCAN can give a metal moments that are too large, or that the real one lacks, and can choose the wrong order."], "structure": {"cell": {"a": 8.627, "b": 13.323, "c": 4.449}, "sites": [["La", "2a", 0, 0, 0], ["La", "4g", 0.1664, 0.2935, 0], ["La", "4h", 0.162, 0.5579, 0.5], ["Sn", "4h", 0.0519, 0.8256, 0.5], ["C", "4g", 0.0403, 0.4559, 0]], "relaxed_in": "r²SCAN", "starting_structure": "a calculated one from the Open Quantum Materials Database"}, "values": {"sites": {"Sn": {"isomer_shift_mm_per_s": 1.92, "quadrupole_splitting_mm_per_s": 0.71, "Vzz_1e21_V_per_m2": -8.11, "asymmetry": 0.62, "Vzz_axis": "along c", "contact_hyperfine_field_T": null}}}, "ground_state": {"method": "r²SCAN", "program": "dft", "energy_above_hull_meV_per_atom": 5, "magnetic_order": "antiferromagnetic"}, "notes_on_the_results": {"notes": ["At Sn the calculation gives a contact hyperfine field of zero.", "By Löwdin's projections, Sn's valence shell holds 1.39 s and 3.20 p electrons, of which the p orbital along the axis of Vzz holds 1.08 electrons, and the two across it 1.06 each on average. These counts move charge from anions to cations, so they compare only between sites with like neighbours, and to about 0.03 electron. In our tests an imbalance of under 0.2 electron followed the gradient poorly. In a few test crystals an s electron was worth about +3.6 mm/s of shift, and a p electron −0.4."]}, "run_times": {"this_property": ["r²SCAN single point with electric field gradients, 2 runs (36 atoms, spin-polarised): 65 s (100 k-points) and 79 s (72 k-points) on 16 vCPUs (AMD EPYC).", "r²SCAN single point (36 atoms, 90 k-points, spin-polarised): 2.5 min on 16 vCPUs (AMD EPYC).", "Together these used 78 vCPU-minutes."]}}